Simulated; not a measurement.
{"formula": "CuPO4", "space_group": "C2/c", "property": "spin–orbit splittings at the band edges", "method": {"name": "r²SCAN with spin–orbit coupling", "program": "dft", "known_error": "In our tests on 11 semiconductors with no atom heavier than tellurium, r²SCAN's split-off energies were typically 5% under the measured ones (in Carrier and Wei, arXiv:cond-mat/0403409), while its gaps are usually too narrow, and its spin splittings have had only one test against measurement (Sakano et al., arXiv:1205.3005)."}, "notes": ["The bands, and so the gap, were made self-consistent with spin–orbit coupling, with no atom moved.", "The crystal has an inversion, which with time reversal keeps every level twofold, so no band's spins are split.", "Coordinates of k are in the reciprocal axes of the conventional cell.", "The remaining notes are on the crystal's structure and ground state.", "In our tests on oxides and fluorides of Cu or Ag that is beyond divalent, the gap in r²SCAN was typically 45 to 65% narrower than HSE06's, which may itself be too wide."], "values": {"r²SCAN_gap_without_the_coupling_eV": 0.95, "r²SCAN_gap_with_the_coupling_eV": 0.95, "valence_top_at": "zone-boundary point k = (1, 0, 0)", "conduction_bottom_at": "zone-boundary point k = (1, 0, 0)", "valence_spin_splitting_meV": 0, "valence_spin_splitting_coefficient_α_eV_Å": 0, "conduction_spin_splitting_meV": 0, "conduction_spin_splitting_coefficient_α_eV_Å": 0}, "structure": {"cell": {"a": 7.458, "b": 5.687, "c": 7.092, "beta": 98.12}, "sites": [["Cu", "4c", 0.25, 0.25, 0], ["P", "4e", 0, 0.0793, 0.25], ["O", "8f", 0.0271, 0.2327, 0.0764], ["O", "8f", 0.1772, 0.0626, 0.7942]], "relaxed_in": "r²SCAN", "starting_structure": "a calculated one from the Alexandria database"}, "ground_state": {"method": "r²SCAN", "program": "dft", "energy_above_hull_meV_per_atom": 73, "magnetic_order": "none"}, "notes_on_the_results": {"notes": ["Without the coupling, neither edge is a threefold level that lies clear of the other bands, so no split-off energy is given."]}, "run_times": {"this_property": ["r²SCAN+SOC single point with band energies (12 atoms, 100 k-points, with a search for the band edges over many further k-points): 12 s on 16 vCPUs (Intel Xeon)."]}}